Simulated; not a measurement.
{"formula": "K2Se", "space_group": "Fm-3m", "property": "the gap and the moments in a hybrid functional", "method": {"name": "a hybrid functional, starting from the crystal as relaxed in r²SCAN+rVV10", "program": "dft", "settings": {"hybrid": "PBE0"}, "run_in": "PBE0", "as_run": ["The DFT code calculated the crystal as relaxed in r²SCAN+rVV10, with no atom moved, in PBE0, which has 25% exact exchange at every range, with the rest of exchange and correlation from PBE."], "in_general": "Bands and any moments are made self-consistent in the hybrid from the ground state's magnetic order, with atoms held and without spin–orbit coupling. The less a crystal screens, the more exact exchange it needs. In our tests against 125 nonmagnetic solids' measured gaps, HSE06 was mostly nearer where PBE0 gave under 5 eV, which averaged 0.5 too wide. PBE0 was nearer above. Beyond 6.5 eV both fell short. The DFT code gives the levels and the moments, and our own scripts find the band edges among them."}, "notes": ["The DFT code calculated the crystal as relaxed in r²SCAN+rVV10, with no atom moved, in PBE0, which has 25% exact exchange at every range, with the rest of exchange and correlation from PBE."], "structure": {"cell": {"a": 7.628}, "sites": [["K", "8c", 0.25, 0.25, 0.25], ["Se", "4a", 0, 0, 0]], "relaxed_in": "r²SCAN+rVV10", "starting_structure": "a measured one from the Crystallography Open Database"}, "values": {"band_gap_by_PBE0_in_eV": 3.74}, "notes_on_the_results": {"notes": ["Band gap (PBE0): 3.74 eV, indirect, from X to Γ. The least direct gap is 3.87 eV, at Γ. r²SCAN+rVV10's own gap is 2.49 eV, and its least direct gap is 2.64 eV."]}, "run_times": {"this_calculation": ["PBE0 single point with band energies (3 atoms, 5×5×5 k-mesh, bands at 4 k-points): 15 s on 16 vCPUs (Intel Xeon)."]}}